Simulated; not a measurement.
{"material": "amorphous LaAlO₃", "defect": "B in place of Al", "method": "These results are calculated by density functional theory, in the hybrid HSE06 unless a key names another functional. The film is modelled by 6 periodic cells, with no surface, which were chosen from 8 for a low energy and a wide gap. First the learned potential PET-MAD-S 1.6 quenched them from the melt at about 60 K/ps, with springs to keep hot anions from pairing. r²SCAN then aged each by keeping whichever of over 100 local disturbances lowered it, and r²SCAN+rVV10 relaxed it to zero stress. Plain r²SCAN then relaxed its atoms once more. Each site is a random Al atom of a cell. The film only relaxes about the defect, and isn't melted or annealed with it, so an impurity that was there during growth may be bonded otherwise. Our plane-wave PAW DFT code relaxed each charge at fixed volume and spin, first in r²SCAN (500 eV) from distorted starts and from the neighbouring charges' structures, and then in HSE06 (450 eV) from the best of those, at the k-point (¼, ¼, ¼), with Γ too for the band edges. Spin–orbit coupling and zero-point motion are left out. Charged cells have Kumagai and Oba's correction, and vertical levels that of Gake et al., both in our own code, with the film's dielectric constants from perturbation theory in r²SCAN, at Γ in one to three of its cells.", "known_error": "In our tests, mostly on vacancies, H and main-group guests in oxides and nitrides, a site's thermodynamic level in HSE06 moved by 0.05 eV in VASP at the same structures (root mean square), by 0.2 in a cell four times as large, and by 0.2 with 60% more starts, which moved a mean of six sites by 0.1. Most hardly moved, and a few by 1 eV or more. Those starts moved HSE06's vertical levels by 0.4 eV, and formation energies in both HSE06 and r²SCAN by 0.2, apart from two sites in Si₃N₄. Where we compared them, HSE06's gaps of such cells lay from about 1.5 eV under measured ones (SiO₂ and AlN) to about 1 over (Nb₂O₅), so whether a level near an edge is in a real film's gap isn't settled.", "check_against_measurements": "In HSE06, eleven vertical levels in amorphous oxides were 0.9 eV from measured absorption, photoemission and detrapping energies (root mean square), which misses our bar of 0.6, though an absorption also has the attraction that these leave out. The error in a change was 1.2 eV, against 2.1 for predicting none. HSE06's thermodynamic levels in two silicate glasses failed against redox potentials in melts: under 80% of pairs were in order, and changes were worse than predicting none. A melt compensates each charge and these cells don't, and the errors follow the defect's charge, by about 1 eV for each unit.", "definitions": "A level is the Fermi level at which two relaxed charges are equal in energy, whatever barrier lies between them. A vertical level keeps the atoms of its first charge, and has no attraction between electron and hole. Each method's edges are its own highest filled and lowest empty levels of the same cell with nothing added. They can be tail states, and they and the film's own traps can lie on the miscoordinated atoms that a fast quench leaves. U is the level at which a charge gains an electron less that at which it loses one. It is given only at sites where every carrier is on or beside the defect, and the spin on the B changes in both steps with no bond between anions made or broken, so its mean needn't be the difference of the mean levels. A carrier counts as spread if under about half of it lies in a sphere of 15 atoms' volume. So small a cell can't hold a shallow, hydrogen-like state. A state with no unpaired electron is spin-restricted. Each method has its own state of each charge, which is the lowest that it found, except that one with a spread carrier has to be 0.7 eV lower to count, and one with a carrier trapped elsewhere 0.5 eV. Charges that weren't tried can be lower, as the film itself can trap further carriers. A bond is any contact within 0.45 Å of the covalent radii's sum that no third atom bridges at over 80°. Formation energies have the Fermi level at the method's own valence edge, and exchange atoms with α-rhombohedral B and fcc Al. They leave out what the glass itself gained, where undoing the defect shows a gain. If the B held all the change, its formal valence would be the charge plus 3. An atom's spin or share is that in its Voronoi cell.", "charges_tried": ["+1", "0", "−1"], "site": "1 of 6", "place_angstrom": [0.74, 9.8, 3.15], "bonds_of_the_Al_that_was_there_in_r2scan": "O at 1.73, O at 1.74, O at 1.77, O at 1.78 Å", "the_host_cells_atoms_by_number_of_bonds_in_r2scan": {"Al": {"4": 18, "5": 3}, "La": {"6": 6, "7": 9, "8": 5, "9": 1}, "O": {"3": 19, "4": 42, "5": 2}}, "structure_before_relaxing_made_from_the_r2scan_host": {"lattice_angstrom": [[11.308, -0.097, 0.206], [-0.097, 11.416, 0.007], [0.204, 0.007, 11.607]], "positions_angstrom": {"Al1": [1.47, 2.74, 6.25], "Al2": [2.61, 8.55, 4.9], "Al3": [5.11, 5.37, 9.05], "Al4": [10.72, 0.56, 5.37], "Al5": [3.9, 3.0, 1.41], "Al6": [9.84, 9.94, 7.42], "Al7": [2.59, 4.5, 3.79], "Al8": [10.85, 7.65, 5.43], "Al9": [9.4, 4.23, 0.49], "Al10": [3.88, 0.74, 11.05], "Al11": [4.68, 2.21, 4.29], "Al12": [1.26, 10.45, 0.66], "Al13": [3.54, 9.13, 10.35], "Al14": [1.08, 6.88, 10.67], "Al15": [7.06, 7.38, 7.76], "Al16": [10.46, 9.15, 10.4], "Al17": [0.61, 4.41, 1.35], "Al18": [4.67, 7.02, 3.39], "Al19": [3.34, 0.16, 5.91], "Al20": [7.64, 9.97, 2.11], "La21": [6.93, 4.98, 2.39], "La22": [7.05, 3.17, 10.75], "La23": [7.0, 4.27, 6.32], "La24": [4.63, 10.68, 2.52], "La25": [1.61, 1.46, 2.86], "La26": [2.09, 5.69, 7.29], "La27": [3.55, 5.96, 0.56], "La28": [10.14, 7.19, 1.77], "La29": [7.06, 10.79, 10.01], "La30": [7.03, 7.64, 11.42], "La31": [4.37, 8.85, 7.37], "La32": [9.77, 5.81, 8.59], "La33": [1.37, 3.31, 9.9], "La34": [1.24, 11.2, 8.58], "La35": [10.24, 0.76, 11.65], "La36": [6.98, 11.3, 6.13], "La37": [7.73, 7.98, 4.71], "La38": [4.73, 2.14, 8.08], "La39": [10.33, 4.53, 4.85], "La40": [9.42, 1.89, 8.11], "La41": [8.16, 1.67, 3.16], "O42": [8.83, -0.09, 1.9], "O43": [5.46, 1.11, 10.31], "O44": [1.05, 4.07, 3.05], "O45": [3.28, 5.95, 3.18], "O46": [8.37, 1.33, 10.23], "O47": [6.22, 4.05, 8.69], "O48": [2.42, 3.74, 0.78], "O49": [3.03, 7.37, 6.08], "O50": [0.83, 0.72, 0.96], "O51": [9.27, 3.98, 6.99], "O52": [4.03, 8.61, 3.82], "O53": [9.3, 4.18, 10.26], "O54": [8.14, 8.28, 2.21], "O55": [8.94, 9.78, 10.97], "O56": [5.25, 9.03, 9.96], "O57": [11.01, 3.25, 0.4], "O58": [10.76, 9.21, 8.68], "O59": [0.01, 11.2, 3.86], "O60": [0.2, 9.25, 1.59], "O61": [5.29, 3.91, 0.98], "O62": [2.28, 4.11, 5.46], "O63": [8.03, 6.43, 6.65], "O64": [5.95, 1.5, 3.35], "O65": [5.06, 2.96, 5.77], "O66": [0.86, 5.82, 9.3], "O67": [6.89, 10.2, 3.76], "O68": [5.47, 5.98, 10.64], "O69": [3.55, 4.52, 8.88], "O70": [0.3, 2.2, 5.05], "O71": [9.04, 0.99, 5.26], "O72": [10.21, 4.85, 2.09], "O73": [9.87, 6.86, 4.19], "O74": [2.8, 9.53, 8.83], "O75": [7.05, 1.78, 7.45], "O76": [2.47, 1.4, 6.81], "O77": [3.68, 3.2, 3.19], "O78": [5.31, 6.98, 1.72], "O79": [2.21, 10.49, 2.44], "O80": [11.23, 1.38, 9.61], "O81": [0.78, 3.56, 7.61], "O82": [0.45, 10.33, 10.75], "O83": [5.43, 6.63, 7.86], "O84": [3.59, 0.8, 4.32], "O85": [8.13, 3.95, 4.2], "O86": [8.21, 5.77, 0.66], "O87": [6.28, 10.05, 0.96], "O88": [6.06, 6.34, 4.24], "O89": [0.99, 5.96, 0.57], "O90": [4.71, 11.34, 6.86], "O91": [3.79, 1.29, 1.13], "O92": [8.23, 3.04, 1.16], "O93": [2.86, 1.42, 9.79], "O94": [11.26, 6.31, 6.47], "O95": [3.17, 10.48, 11.45], "O96": [10.81, 7.54, 10.97], "O97": [0.94, 8.45, 4.29], "O98": [9.76, 8.92, 5.99], "O99": [7.98, 7.35, 9.24], "O100": [2.65, 7.69, 10.85], "O101": [6.69, 8.86, 6.8], "O102": [10.95, -0.05, 6.99], "O103": [2.56, 10.01, 5.87], "O104": [8.41, 10.8, 7.94], "B105": [0.74, 9.8, 3.15]}}, "gap_in_hse06_ev": 5.22, "gap_in_r2scan_ev": 4.06, "levels": [{"charges": "+1/0", "above_valence_edge_in_hse06_ev": 0.44, "below_conduction_edge_in_hse06_ev": 4.78, "above_valence_edge_in_r2scan_ev": -0.24, "notes_on_hse06": ["Here the spin changes on the atoms beside the B, and hardly on the B itself."]}, {"charges": "0/−1", "above_valence_edge_in_hse06_ev": 4.59, "below_conduction_edge_in_hse06_ev": 0.63, "above_valence_edge_in_r2scan_ev": 3.75, "notes_on_hse06": ["Here a carrier lies mainly on the film's atoms beyond the defect's first neighbours at charge −1, in a trap that the film has anyway or that the defect made."]}], "vertical_levels": [{"from_charge": "+1", "to_charge": "0", "above_valence_edge_in_hse06_ev": 2.35, "below_conduction_edge_in_hse06_ev": 2.87}], "states_in_hse06": [{"charge": "+1", "unpaired_electrons": 1, "carriers": "on or beside the defect", "lowest_of_the_charges_tried_at_fermi_levels": "below 0.44 eV", "formation_energy_in_r2scan_ev": 1.8, "correction_included_in_hse06_ev": 0.07, "bonds_of_the_added_B": "O at 1.42, O at 1.48, O at 1.48, O at 1.52 Å", "atoms_with_most_spin": [{"atom": "O79", "spin": 0.66, "from_the_added_atom_angstrom": 1.5, "bonds": "B at 1.48, La at 2.66, La at 2.68 Å"}, {"atom": "O60", "spin": 0.32, "from_the_added_atom_angstrom": 1.5, "bonds": "B at 1.48, Al at 1.81, La at 2.68 Å"}], "other_minima": [{"uncorrected_energy_over_this_in_hse06_ev": -0.47, "unpaired_electrons": 1, "carriers": "some trapped elsewhere in the film"}, {"uncorrected_energy_over_this_in_hse06_ev": 0.09, "unpaired_electrons": 1}], "unpaired_electrons_tried_in_either_method": [1], "starts": {"HSE06": 3, "r²SCAN": 14}, "largest_force_ev_per_angstrom": 0.024, "relaxed_positions_of_atoms_that_moved_over_0.15_angstrom": {"Al4": [10.75, 0.38, 5.36], "Al12": [1.1, 10.54, 0.6], "La24": [4.79, 10.68, 2.64], "La35": [10.22, 1.06, 11.68], "O55": [8.73, 9.52, 10.99], "O59": [0.06, 10.97, 3.85], "O60": [0.55, 9.44, 1.93], "O70": [0.35, 2.02, 5.04], "O71": [9.09, 0.83, 5.19], "O79": [2.16, 10.3, 2.98], "O82": [0.2, 10.41, 10.86], "O95": [3.03, 10.48, 11.55], "O96": [10.9, 7.62, 11.11], "O97": [0.86, 8.65, 4.23], "B105": [0.79, 9.87, 3.33]}}, {"charge": "0", "unpaired_electrons": 0, "lowest_of_the_charges_tried_at_fermi_levels": "above 0.44 eV and below 4.59 eV", "formation_energy_in_r2scan_ev": 1.56, "bonds_of_the_added_B": "O at 1.47, O at 1.47, O at 1.48, O at 1.54 Å", "unpaired_electrons_tried_in_either_method": [0], "starts": {"HSE06": 2, "r²SCAN": 11}, "largest_force_ev_per_angstrom": 0.005, "relaxed_positions_of_atoms_that_moved_over_0.15_angstrom": {"Al2": [2.58, 8.83, 4.72], "Al4": [10.79, 0.35, 5.34], "Al9": [9.41, 4.38, 0.52], "Al11": [4.75, 2.41, 4.36], "Al12": [1.06, 10.5, 0.62], "Al19": [3.52, 0.24, 5.94], "La21": [6.89, 4.79, 2.47], "La23": [7.06, 4.14, 6.24], "La24": [4.61, 10.51, 2.53], "La25": [1.72, 1.29, 3.03], "La28": [10.19, 7.34, 1.86], "La29": [7.01, 10.81, 10.16], "La35": [10.25, 1.12, 11.66], "O42": [8.78, 0.02, 1.7], "O49": [2.84, 7.56, 5.98], "O50": [0.85, 0.73, 1.11], "O52": [4.17, 8.56, 3.86], "O53": [9.25, 4.33, 10.31], "O54": [8.22, 8.46, 2.39], "O55": [8.74, 9.47, 11.0], "O59": [0.05, 10.96, 3.81], "O60": [0.44, 9.42, 1.9], "O62": [2.13, 4.17, 5.38], "O64": [6.2, 2.47, 3.46], "O65": [4.88, 3.1, 5.92], "O67": [6.82, 10.59, 3.64], "O70": [0.41, 1.99, 5.04], "O71": [9.12, 0.81, 5.23], "O72": [10.32, 5.03, 1.99], "O75": [7.12, 1.84, 7.23], "O79": [2.24, 10.26, 3.18], "O82": [0.21, 10.45, 10.83], "O84": [4.03, 0.79, 4.35], "O85": [8.39, 3.98, 4.2], "O89": [1.13, 5.94, 0.5], "O90": [4.8, 11.36, 7.0], "O95": [3.03, 10.47, 11.58], "O96": [10.92, 7.63, 11.12], "O97": [0.84, 8.64, 4.22], "O103": [2.67, 10.14, 5.91]}}, {"charge": "−1", "unpaired_electrons": 1, "carriers": "some trapped elsewhere in the film", "lowest_of_the_charges_tried_at_fermi_levels": "above 4.59 eV", "formation_energy_in_r2scan_ev": 5.3, "correction_included_in_hse06_ev": 0.14, "bonds_of_the_added_B": "O at 1.46, O at 1.47, O at 1.48, O at 1.56 Å", "atoms_with_most_spin": [{"atom": "La41", "spin": 0.25, "from_the_added_atom_angstrom": 5.1, "bonds": "O at 2.29, O at 2.29, O at 2.36, O at 2.54, O at 2.58, O at 2.93 Å"}, {"atom": "La25", "spin": 0.19, "from_the_added_atom_angstrom": 3.0, "bonds": "O at 2.17, O at 2.48, O at 2.49, O at 2.65, O at 2.67, O at 2.71, O at 2.89, O at 3.12 Å"}], "unpaired_electrons_tried_in_either_method": [1], "starts": {"HSE06": 2, "r²SCAN": 19}, "largest_force_ev_per_angstrom": 0.015, "relaxed_positions_of_atoms_that_moved_over_0.15_angstrom": {"Al2": [2.57, 8.84, 4.73], "Al4": [10.78, 0.37, 5.35], "Al9": [9.4, 4.41, 0.5], "Al11": [4.78, 2.41, 4.36], "Al12": [1.09, 10.47, 0.58], "Al19": [3.55, 0.24, 5.95], "La21": [6.88, 4.79, 2.47], "La23": [7.07, 4.12, 6.23], "La24": [4.55, 10.55, 2.55], "La28": [10.18, 7.36, 1.86], "La29": [7.03, 10.81, 10.18], "La35": [10.28, 1.15, 11.72], "La41": [8.32, 1.64, 3.21], "O42": [8.69, 0.01, 1.65], "O49": [2.84, 7.57, 5.98], "O53": [9.21, 4.35, 10.3], "O54": [8.21, 8.46, 2.38], "O55": [8.74, 9.42, 10.99], "O57": [11.02, 3.41, 0.27], "O59": [0.01, 10.96, 3.8], "O60": [0.44, 9.44, 1.89], "O64": [6.23, 2.55, 3.47], "O65": [4.89, 3.11, 5.93], "O67": [6.81, 10.53, 3.66], "O70": [0.42, 2.0, 5.1], "O71": [9.1, 0.81, 5.28], "O72": [10.31, 5.04, 1.99], "O75": [7.1, 1.82, 7.25], "O77": [3.56, 3.1, 3.23], "O79": [2.22, 10.32, 3.2], "O82": [0.22, 10.41, 10.8], "O84": [4.17, 0.76, 4.4], "O85": [8.37, 4.03, 4.2], "O86": [8.18, 5.84, 0.79], "O89": [1.15, 5.95, 0.52], "O90": [4.8, 11.34, 7.05], "O95": [3.06, 10.44, 11.56], "O96": [10.93, 7.62, 11.12], "O97": [0.84, 8.66, 4.22], "O99": [7.92, 7.23, 9.16], "O103": [2.68, 10.14, 5.92], "B105": [0.83, 9.88, 3.24]}}]}